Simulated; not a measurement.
{"formula": "Ca6Mg5Ga", "space_group": "Immm", "property": "electric field gradients and quadrupole couplings", "method": {"name": "r²SCAN", "program": "dft", "known_error": "In our tests on 74 crystals, 83 quadrupole couplings of various elements lay typically 10% from the measured ones, and within 25% four times in five, though small ones can be far off."}, "notes": ["The gradients are for atoms at rest. Vzz is the tensor's principal value of largest size. A coupling is the size of eQVzz/h, for the isotope's tabulated quadrupole moment Q (Stone, IAEA, INDC(NDS)-0833, 2021). A site's number counts its element's sites in the structure's order."], "caution": "Some of these results are doubtful; see the notes after them.", "values": {"sites": {"Ca1": {"Vzz_1e21_V_per_m2": -0.56, "asymmetry": 0.16, "isotope": "43Ca", "quadrupole_coupling_size_MHz": 0.549, "highest_NQR_line_MHz": 0.117}, "Ca2": {"Vzz_1e21_V_per_m2": -0.48, "asymmetry": 0.24, "isotope": "43Ca", "quadrupole_coupling_size_MHz": 0.475, "highest_NQR_line_MHz": 0.101}, "Mg1": {"Vzz_1e21_V_per_m2": 0.55, "asymmetry": 0.05, "isotope": "25Mg", "quadrupole_coupling_size_MHz": 2.65, "highest_NQR_line_MHz": 0.794}, "Mg2": {"Vzz_1e21_V_per_m2": 0.07, "asymmetry": 0.72, "isotope": "25Mg", "quadrupole_coupling_size_MHz": 0.319, "highest_NQR_line_MHz": 0.088}, "Mg3": {"Vzz_1e21_V_per_m2": -0.25, "asymmetry": 0.4, "isotope": "25Mg", "quadrupole_coupling_size_MHz": 1.19, "highest_NQR_line_MHz": 0.347}, "Ga": {"Vzz_1e21_V_per_m2": -0.29, "asymmetry": 0.39, "Vzz_axis": "along b", "isotope": "69Ga", "quadrupole_coupling_size_MHz": 1.2, "highest_NQR_line_MHz": 0.614}}}, "structure": {"cell": {"a": 5.5, "b": 7.87, "c": 16.553}, "sites": [["Ca", "4g", 0, 0.2695, 0], ["Ca", "8l", 0, 0.2391, 0.3415], ["Mg", "2b", 0, 0.5, 0.5], ["Mg", "4i", 0, 0, 0.1666], ["Mg", "4j", 0.5, 0, 0.3203], ["Ga", "2c", 0.5, 0.5, 0]], "relaxed_in": "r²SCAN", "starting_structure": "a calculated one from the Alexandria database"}, "ground_state": {"method": "r²SCAN", "program": "dft", "energy_above_hull_meV_per_atom": 40, "magnetic_order": "none"}, "notes_on_the_results": {"notes": ["At Ga, a coarser mesh of k-points changes the gradient by 20%.", "By Löwdin's projections, Ga's p orbital along the axis of Vzz holds 1.03 electrons, and the two across it 1.02 each on average. These counts move charge from anions to cations, so they compare only between sites with like neighbours, and to about 0.03 electron. In our tests an imbalance of under 0.2 electron followed the gradient poorly.", "At Ca1, Ca2, Mg1, Mg2 and Mg3, a coarser mesh of k-points may change the gradient by up to a quarter, or by 0.04 × 10²¹ V/m² where it is small."]}, "run_times": {"this_property": ["r²SCAN single point with electric field gradients, 2 runs (12 atoms): 9 s (243 k-points) and 16 s (540 k-points) on 16 vCPUs (AMD EPYC).", "r²SCAN single point (12 atoms, 243 k-points): 13 s on 16 vCPUs (AMD EPYC).", "Together these used 10 vCPU-minutes."]}}